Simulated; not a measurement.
{"formula": "Rh2CuSn", "space_group": "P4/mmm", "property": "relaxed structure and formation energy", "method": {"name": "r²SCAN", "program": "dft", "known_error": "On alloys and other crystals with few anions or none in our tests, it missed measured formation enthalpies by 0.05 eV per atom and volumes by 1.5% on average. Its competing phases and elements may have used any of our builds. Put on one zero, their energies agreed within 0.13 meV per atom in nine of ten, but about one magnetic run in fifty ended in another state."}, "notes": ["The values with spin–orbit coupling rest on a further run, with no atom moved. All the others leave it out.", "The hull is built from a list of measured and predicted phases of these elements, in the same method. Most of those were relaxed by a learned potential and then loosely by DFT, which in a few left the potential's cell as it was.", "In our tests the cohesive energies of 22 transition metals missed by 0.4 eV per atom on average, and a compound carries its elements' errors in proportion.", "The states at the Fermi level are averaged over about 0.1 eV.", "The formation energy is relative to fcc Rh, fcc Cu and grey Sn.", "r²SCAN puts grey tin, the reference for Sn, about 0.1 eV per atom too far below white tin, the metal (against the real difference in Mehl et al., arXiv:2010.07168). So a metal's formation energy can be about 0.1 eV too high for each Sn atom, as our fit to measured intermetallics also finds, with a wide scatter. That changes its energy above the hull only where elemental Sn is a competing phase."], "structure": {"cell": {"a": 4.298, "c": 3.172}, "sites": [["Rh", "2e", 0, 0.5, 0.5], ["Cu", "1a", 0, 0, 0], ["Sn", "1c", 0.5, 0.5, 0]], "relaxed_in": "r²SCAN", "before_relaxation": {"source": "a calculated one from the Open Quantum Materials Database", "space_group": "P4/mmm", "cell": {"a": 4.347, "c": 3.206}, "sites": [["Rh", "2e", 0, 0.5, 0.5], ["Cu", "1a", 0, 0, 0], ["Sn", "1c", 0.5, 0.5, 0]]}}, "values": {"formation_energy_eV_per_atom": -0.268, "energy_above_hull_meV_per_atom": 100, "cohesive_energy_eV_per_atom": 4.78, "band_gap_eV": 0.0, "states_at_fermi_level_per_eV_per_atom": 0.49, "unenhanced_sommerfeld_coefficient_mJ_per_K2_per_mol_of_atoms": 1.15, "density_g_per_cm3": 11.0, "volume_Å3_per_atom": 14.65, "magnetic_order": "none", "formation_energy_with_spin_orbit_eV_per_atom": -0.265, "band_gap_with_spin_orbit_eV": 0.0, "states_at_fermi_level_with_spin_orbit_per_eV_per_atom": 0.48, "dimensions_of_bonding": 3, "is_polar": false, "nearest_neighbours_Å": {"Rh–Cu": 2.67, "Rh–Sn": 2.67}, "neighbours": {"Rh": "4 Cu at 2.67 Å, 4 Sn at 2.67 Å and 4 Rh at 3.04 Å", "Cu": "8 Rh at 2.67 Å and 4 Sn at 3.04 Å", "Sn": "8 Rh at 2.67 Å and 4 Cu at 3.04 Å"}, "shortest_distances_of_other_pairs_Å": {"Cu–Cu": 3.17, "Sn–Sn": 3.17}, "lowest_mixture_of_other_formulas": [{"formula": "Rh2Sn", "space_group": "Pnma", "share_of_atoms": 0.75, "formation_energy_eV_per_atom": -0.373, "structure_is_from": "the Materials Project"}, {"formula": "Cu", "share_of_atoms": 0.25}], "energy_above_that_mixture_meV_per_atom": 12}, "measured": ["Measured on CuSnRh2 (Fm-3m): volume 14.51 Å³/atom (diffraction)."], "notes_on_the_results": {"notes": ["DFT reaches this structure both by itself and after a learned potential has taken the relaxation's first steps. No distortion of lower symmetry was looked for, except any that an order of spins or orbitals brings, so the crystal may be unstable against one.", "The crystal lies 100 meV per atom above another structure of this formula, a measured one (COD 1525353) in space group Fm-3m. That structure has a formation energy of −0.368 eV per atom and 14.6 Å³ per atom, and is listed with 4 atoms in its primitive cell. On its own mesh of k-points, that structure's gap is zero in r²SCAN.", "No lower state came from starting with parallel spins."]}, "run_times": {"relaxation_and_ground_state": ["The learned potential PET-MAD, first guess at the structure, which DFT may not use (4 atoms): 10 s on 4 vCPUs (AMD EPYC).", "r²SCAN single point, 5 runs (4 atoms): from 5 s (504 k-points, light settings) to 11 s (144 k-points, spin-polarised) on 4 vCPUs (Intel Xeon), summing to 43 s.", "r²SCAN relaxation, 3 runs (4 atoms): from 13 s (216 k-points, 5 steps) to 22 s (686 k-points, 7 steps) on 4 vCPUs (Intel Xeon), summing to 50 s.", "r²SCAN relaxation (4 atoms, 3,388 k-points, 5 steps): 10 s on 16 vCPUs (Intel Xeon).", "r²SCAN single point with band energies (4 atoms, 768 k-points, bands at 333 k-points): 14 s on 4 vCPUs (Intel Xeon).", "r²SCAN single point with density of states (4 atoms, 2,662 k-points): 31 s on 4 vCPUs (Intel Xeon).", "r²SCAN+SOC single point with density of states (4 atoms, 2,662 k-points): 35 s on 16 vCPUs (Intel Xeon).", "Together these used 22 vCPU-minutes."]}}